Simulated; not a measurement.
{"formula": "Ca3LaRhO6", "space_group": "R-3c", "property": "relaxed structure and formation energy", "method": {"name": "r²SCAN", "program": "dft", "known_error": "On oxides and halides in our tests, it missed measured formation enthalpies by 0.07 eV per atom and volumes by 1% on average. Its competing phases and elements may have used one too. Put on one zero, their energies agreed within 0.13 meV per atom in nine of ten, but about one magnetic run in fifty ended in another state."}, "notes": ["The hull is built from a list of measured and predicted phases of these elements, in the same method. Most of those were relaxed by a learned potential and then loosely by DFT, which in a few left the potential's cell as it was.", "In our tests the cohesive energies of 22 transition metals missed by 0.4 eV per atom on average, and a compound carries its elements' errors in proportion.", "The formation energy is relative to fcc Ca, double hcp La, fcc Rh and O₂ molecules.", "Our list of phases has no other structure of this formula, so none was compared.", "In our tests on compounds of Rh, Ir, Pd, Pt or Au with oxygen or a halogen, the gap in r²SCAN was typically 30 to 50% narrower than HSE06's, which may itself be too wide."], "values": {"formation_energy_eV_per_atom": -2.737, "energy_above_hull_meV_per_atom": 104, "cohesive_energy_eV_per_atom": 5.71, "band_gap_eV": 2.32, "gap_is_direct": false, "least_direct_gap_eV": 2.38, "density_g_per_cm3": 5.22, "volume_Å3_per_atom": 13.25, "magnetic_order": "none", "dimensions_of_bonding": 3, "is_polar": false, "nearest_neighbours_Å": {"Rh–O": 2.08, "La–O": 2.4, "Ca–O": 2.48}, "neighbours": {"Ca": "8 O (4 at 2.48, 2 at 2.49 and 2 at 2.70 Å)", "La": "6 O at 2.40 Å and 2 Rh at 2.86 Å [distorted LaO₆ trigonal prism]", "Rh": "6 O at 2.08 Å and 2 La at 2.86 Å [RhO₆ octahedron]", "O": "1 Rh at 2.08 Å, 1 La at 2.40 Å and 4 Ca (2 at 2.48, 1 at 2.49 and 1 at 2.70 Å)"}, "shortest_distances_of_other_pairs_Å": {"Ca–Rh": 3.12, "Ca–La": 3.49, "Ca–Ca": 3.53}, "lowest_mixture_of_other_formulas": [{"formula": "CaO", "space_group": "Fm-3m", "share_of_atoms": 0.545, "formation_energy_eV_per_atom": -3.219, "structure_is_from": "the Materials Project"}, {"formula": "LaRhO3", "space_group": "Pnma", "share_of_atoms": 0.455, "formation_energy_eV_per_atom": -2.389, "structure_is_from": "the Materials Project"}], "energy_above_that_mixture_meV_per_atom": 104}, "structure": {"cell": {"a": 9.388, "c": 11.453}, "sites": [["Ca", "18e", 0.3717, 0, 0.25], ["La", "6a", 0, 0, 0.25], ["Rh", "6b", 0, 0, 0], ["O", "36f", 0.0356, 0.1974, 0.3973]], "relaxed_in": "r²SCAN", "before_relaxation": {"source": "a guess, made by putting other elements into a known structure and scaling its cell", "space_group": "R-3c", "cell": {"a": 9.599, "c": 10.953}, "sites": [["Ca", "18e", 0.3689, 0, 0.25], ["La", "6a", 0, 0, 0.25], ["Rh", "6b", 0, 0, 0], ["O", "36f", 0.0202, 0.1733, 0.3805]]}}, "notes_on_the_results": {"notes": ["DFT reaches this structure both by itself and after a learned potential has taken the relaxation's first steps. No distortion of lower symmetry was looked for, except any that an order of spins or orbitals brings, so the crystal may be unstable against one.", "Through its 8 O, Ca shares faces with 4 Ca and 2 Rh, edges with 4 Ca and 3 La, and corners with 4 Ca, 2 La and 2 Rh. Through its 6 O, La shares faces with 2 Rh, edges with 9 Ca, and corners with 6 Ca. Through its 6 O, Rh shares faces with 6 Ca and 2 La, and corners with 6 Ca.", "No moments survive from a start with parallel spins.", "The band gap is indirect, from the zone-boundary point k = (0.5, 0.5, 0) to Γ. The least direct gap lies at the zone-boundary point k = (0.5, 0.5, 0). Here k is in the reciprocal axes of the conventional cell."]}, "run_times": {"relaxation_and_ground_state": ["The learned potential PET-MAD, first guess at the structure, which DFT may not use (22 atoms): 16 s on 4 vCPUs (AMD EPYC).", "r²SCAN single point, 3 runs (22 atoms): from 18 s (32 k-points, spin-polarised) to 25 s (54 k-points, spin-polarised) on 4 vCPUs (AMD EPYC), summing to 62 s.", "r²SCAN relaxation, 2 runs (22 atoms): 17 s (3×3×3 k-mesh, 6 steps) and 18 s (32 k-points, 5 steps) on 4 vCPUs (AMD EPYC).", "r²SCAN single point with band energies (22 atoms, 32 k-points, bands at 42 k-points): 10 s on 16 vCPUs (AMD EPYC).", "r²SCAN single point with band energies, 2 runs (22 atoms, 32 k-points): 16 s (bands at 22 k-points) and 17 s (bands at 25 k-points) on 4 vCPUs (AMD EPYC).", "Together these used 12 vCPU-minutes."]}}